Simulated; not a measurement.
{"series": "Wet etching by HF, with 3 further water molecules: SiF₃ bound to a metal through O", "what_changes": "the group that leaves", "about": "These values are gathered from the members' own records, and the series may have further members that aren't given here. A pair of members is compared in the methods that have both. The methods disagree on it if two put it in opposite orders, each by more than any stated margin, and it's otherwise too close to tell if one is within that margin. Signs are counted likewise. A percentage is null where the mean size is within the margin. Agreement between methods doesn't show that they're right.", "quantities": [{"quantity": "the free-energy barrier at 25 °C, in kJ/mol, as the largest rise from the separate reactants, their complex or an intermediate", "methods_and_checks": ["Each cluster is a free molecule, whose name gives the bond that breaks after a dash, or as atoms 1 and 2 of its SMILES, and one step's rate isn't a film's etch rate. The functionals' values are def2-TZVPD single points by PySCF 2.15.1, in SMD water unless another continuum is named, on B3LYP-D4's structures, which a learned potential proposed, and with B3LYP-D4's vibrations. Any CCSD(T) is Psi4 1.11's DLPNO, with MP2's correction to the basis limit and ωB97M-V's solvation. The separate reactants are the cluster alone, and the etchant with its waters, each at 1 mol/L but for water, which is pure. Every method's barrier is along the path whose top is the lowest found by ωB97M-V, though it may start from a minimum beside that path, and every method's highest free energy is on that same path, which needn't be the lowest by the other methods. These calculations missed their check against measurements. ωB97M-V's barriers are 13 kJ/mol (17%) off on average for molecules in water, and order 49 of 53 clearly different pairs rightly, but its differences are about as far off as the measured ones are large. Against films' etch rates it's 27 kJ/mol (30%) off for Si, Ge and their compounds, and 44 (54%) too low for metals' oxides. It orders only 24 of 35 clear pairs of films rightly, and wrongly makes nitride faster than silica in dilute HF, and Ge slower than Si in H₂O₂.", "A metal starts with at most four neighbours here, fewer than it has in many solids, and so may react far more easily than its film. Its levels include its uptake of water, which is taken to be fast, so they aren't like for like with a nonmetal's. It can take up only the case's own few waters, which it shares with any second metal, so it may still have too few."], "members": [{"member": "SiF₃–OAl(OH)₂(H₂O)", "note": "Associative.", "ωB97M-V": 39.0, "PBE0-D3(BJ)": 50.2, "r²SCAN-D4": 38.5, "LC-ωPBE-D3(BJ)": 43.8, "ωB97M-V in C-PCM": 40.7}, {"member": "SiF₃–OAl(OH)₃⁻", "note": "Associative.", "ωB97M-V": 31.8, "PBE0-D3(BJ)": 33.8, "r²SCAN-D4": 31.5, "LC-ωPBE-D3(BJ)": 35.6, "ωB97M-V in C-PCM": 32.5}, {"member": "SiF₃–OGa(OH)₂(H₂O)", "note": "Associative.", "ωB97M-V": 34.3, "PBE0-D3(BJ)": 36.2, "r²SCAN-D4": 34.7, "LC-ωPBE-D3(BJ)": 38.0, "ωB97M-V in C-PCM": 37.6}, {"member": "SiF₃–OTi(OH)₃", "note": "Associative.", "ωB97M-V": 46.6, "PBE0-D3(BJ)": 44.7, "r²SCAN-D4": 42.6, "LC-ωPBE-D3(BJ)": 39.6, "ωB97M-V in C-PCM": 55.9}, {"member": "SiF₃–OZr(OH)₃", "note": "Associative.", "ωB97M-V": 44.6, "PBE0-D3(BJ)": 39.4, "r²SCAN-D4": 33.1, "LC-ωPBE-D3(BJ)": 41.1, "ωB97M-V in C-PCM": 42.1}, {"member": "SiF₃–OHf(OH)₃", "note": "Associative.", "ωB97M-V": 43.3, "PBE0-D3(BJ)": 39.0, "r²SCAN-D4": 37.9, "LC-ωPBE-D3(BJ)": 39.6, "ωB97M-V in C-PCM": 37.5}, {"member": "SiF₃–OSn(OH)₃", "note": "Associative.", "ωB97M-V": 27.7, "PBE0-D3(BJ)": 27.5, "r²SCAN-D4": 28.1, "LC-ωPBE-D3(BJ)": 32.1, "ωB97M-V in C-PCM": 30.2}], "agreement": {"margin": 4.0, "all methods": {"on_each_member's_sign": {"agree": 7, "disagree": 0}, "on_each_pair's_order": {"agree": 6, "disagree": 4, "too_close_to_tell": 11}}, "PBE0-D3(BJ) against ωB97M-V": {"on_each_member's_sign": {"agree": 7, "disagree": 0}, "on_each_pair's_order": {"agree": 12, "disagree": 3, "too_close_to_tell": 6}, "mean_difference": 0.5, "mean_absolute_difference_as_percent_of_the_mean_size": 10.0, "mean_absolute_difference_in_changes_between_members_as_percent_of_their_mean_size": 71.9}, "r²SCAN-D4 against ωB97M-V": {"on_each_member's_sign": {"agree": 7, "disagree": 0}, "on_each_pair's_order": {"agree": 10, "disagree": 1, "too_close_to_tell": 10}, "mean_difference": -2.99, "mean_absolute_difference_as_percent_of_the_mean_size": 8.4, "mean_absolute_difference_in_changes_between_members_as_percent_of_their_mean_size": 55.9}, "LC-ωPBE-D3(BJ) against ωB97M-V": {"on_each_member's_sign": {"agree": 7, "disagree": 0}, "on_each_pair's_order": {"agree": 8, "disagree": 2, "too_close_to_tell": 11}, "mean_difference": 0.357, "mean_absolute_difference_as_percent_of_the_mean_size": 11.6, "mean_absolute_difference_in_changes_between_members_as_percent_of_their_mean_size": 64.5}, "ωB97M-V in C-PCM against ωB97M-V": {"on_each_member's_sign": {"agree": 7, "disagree": 0}, "on_each_pair's_order": {"agree": 12, "disagree": 0, "too_close_to_tell": 9}, "mean_difference": 1.31, "mean_absolute_difference_as_percent_of_the_mean_size": 9.7, "mean_absolute_difference_in_changes_between_members_as_percent_of_their_mean_size": 64.3}}}, {"quantity": "the path's highest free energy above the separate reactants at 25 °C, in kJ/mol", "methods_and_checks": ["Each cluster is a free molecule, whose name gives the bond that breaks after a dash, or as atoms 1 and 2 of its SMILES, and one step's rate isn't a film's etch rate. The functionals' values are def2-TZVPD single points by PySCF 2.15.1, in SMD water unless another continuum is named, on B3LYP-D4's structures, which a learned potential proposed, and with B3LYP-D4's vibrations. Any CCSD(T) is Psi4 1.11's DLPNO, with MP2's correction to the basis limit and ωB97M-V's solvation. The separate reactants are the cluster alone, and the etchant with its waters, each at 1 mol/L but for water, which is pure. Every method's barrier is along the path whose top is the lowest found by ωB97M-V, though it may start from a minimum beside that path, and every method's highest free energy is on that same path, which needn't be the lowest by the other methods. These calculations missed their check against measurements. ωB97M-V's barriers are 13 kJ/mol (17%) off on average for molecules in water, and order 49 of 53 clearly different pairs rightly, but its differences are about as far off as the measured ones are large. Against films' etch rates it's 27 kJ/mol (30%) off for Si, Ge and their compounds, and 44 (54%) too low for metals' oxides. It orders only 24 of 35 clear pairs of films rightly, and wrongly makes nitride faster than silica in dilute HF, and Ge slower than Si in H₂O₂.", "A metal starts with at most four neighbours here, fewer than it has in many solids, and so may react far more easily than its film. Its levels include its uptake of water, which is taken to be fast, so they aren't like for like with a nonmetal's. It can take up only the case's own few waters, which it shares with any second metal, so it may still have too few."], "members": [{"member": "SiF₃–OAl(OH)₂(H₂O)", "ωB97M-V": 10.1, "PBE0-D3(BJ)": 25.9, "r²SCAN-D4": 7.2, "LC-ωPBE-D3(BJ)": 16.4, "ωB97M-V in C-PCM": 10.6}, {"member": "SiF₃–OAl(OH)₃⁻", "ωB97M-V": 20.3, "PBE0-D3(BJ)": 24.8, "r²SCAN-D4": 15.2, "LC-ωPBE-D3(BJ)": 24.4, "ωB97M-V in C-PCM": 17.3}, {"member": "SiF₃–OGa(OH)₂(H₂O)", "ωB97M-V": 4.6, "PBE0-D3(BJ)": 18.3, "r²SCAN-D4": 0.0, "LC-ωPBE-D3(BJ)": 14.7, "ωB97M-V in C-PCM": 8.9}, {"member": "SiF₃–OTi(OH)₃", "ωB97M-V": 21.8, "PBE0-D3(BJ)": 38.8, "r²SCAN-D4": 20.8, "LC-ωPBE-D3(BJ)": 23.0, "ωB97M-V in C-PCM": 34.9}, {"member": "SiF₃–OZr(OH)₃", "ωB97M-V": -17.2, "PBE0-D3(BJ)": -1.2, "r²SCAN-D4": -22.1, "LC-ωPBE-D3(BJ)": -14.4, "ωB97M-V in C-PCM": -28.5}, {"member": "SiF₃–OHf(OH)₃", "ωB97M-V": -29.8, "PBE0-D3(BJ)": -11.0, "r²SCAN-D4": -29.0, "LC-ωPBE-D3(BJ)": -26.4, "ωB97M-V in C-PCM": -43.0}, {"member": "SiF₃–OSn(OH)₃", "ωB97M-V": -26.8, "PBE0-D3(BJ)": -8.4, "r²SCAN-D4": -33.4, "LC-ωPBE-D3(BJ)": -20.2, "ωB97M-V in C-PCM": -23.7}], "agreement": {"margin": 4.0, "all methods": {"on_each_member's_sign": {"agree": 5, "disagree": 0, "too_close_to_tell": 2}, "on_each_pair's_order": {"agree": 16, "disagree": 2, "too_close_to_tell": 3}}, "PBE0-D3(BJ) against ωB97M-V": {"on_each_member's_sign": {"agree": 6, "disagree": 0, "too_close_to_tell": 1}, "on_each_pair's_order": {"agree": 18, "disagree": 0, "too_close_to_tell": 3}, "mean_difference": 14.9, "mean_absolute_difference_as_percent_of_the_mean_size": 79.8, "mean_absolute_difference_in_changes_between_members_as_percent_of_their_mean_size": 19.4}, "r²SCAN-D4 against ωB97M-V": {"on_each_member's_sign": {"agree": 6, "disagree": 0, "too_close_to_tell": 1}, "on_each_pair's_order": {"agree": 19, "disagree": 0, "too_close_to_tell": 2}, "mean_difference": -3.47, "mean_absolute_difference_as_percent_of_the_mean_size": 19.8, "mean_absolute_difference_in_changes_between_members_as_percent_of_their_mean_size": 11.7}, "LC-ωPBE-D3(BJ) against ωB97M-V": {"on_each_member's_sign": {"agree": 7, "disagree": 0}, "on_each_pair's_order": {"agree": 18, "disagree": 0, "too_close_to_tell": 3}, "mean_difference": 4.93, "mean_absolute_difference_as_percent_of_the_mean_size": 26.4, "mean_absolute_difference_in_changes_between_members_as_percent_of_their_mean_size": 13.5}, "ωB97M-V in C-PCM against ωB97M-V": {"on_each_member's_sign": {"agree": 7, "disagree": 0}, "on_each_pair's_order": {"agree": 17, "disagree": 1, "too_close_to_tell": 3}, "mean_difference": -0.929, "mean_absolute_difference_as_percent_of_the_mean_size": 37.1, "mean_absolute_difference_in_changes_between_members_as_percent_of_their_mean_size": 42.1}}}, {"quantity": "the free energy of the whole reaction with the neutral reagent, between separate molecules with no explicit water at 25 °C, in kJ/mol", "methods_and_checks": ["Each cluster is a free molecule, whose name gives the bond that breaks after a dash, or as atoms 1 and 2 of its SMILES, and one step's rate isn't a film's etch rate. The functionals' values are def2-TZVPD single points by PySCF 2.15.1, in SMD water unless another continuum is named, on B3LYP-D4's structures, which a learned potential proposed, and with B3LYP-D4's vibrations. Any CCSD(T) is Psi4 1.11's DLPNO, with MP2's correction to the basis limit and ωB97M-V's solvation. The separate reactants are the cluster alone, and the etchant with its waters, each at 1 mol/L but for water, which is pure.", "Against eight measured equilibria, ωB97M-V's net reactions are 28 kJ/mol (109%) too favourable for the four in which HF replaces a borate's OH, and 6 (47%) off on average for the rest.", "Against the NBS tables (Wagman et al., J. Phys. Chem. Ref. Data 11, Suppl. 2, 1982), ωB97M-V in SMD hydrates a lone HF 14 kJ/mol (43%) too weakly, and a water 4 kJ/mol (16%) too strongly, which by itself makes the side with HF too high."], "members": [{"member": "SiF₃–OAl(OH)₂(H₂O)", "ωB97M-V": 15.4, "PBE0-D3(BJ)": 17.3, "r²SCAN-D4": 12.5, "LC-ωPBE-D3(BJ)": 19.8, "CCSD(T)": 14.5, "ωB97M-V in C-PCM": 19.0}, {"member": "SiF₃–OAl(OH)₃⁻", "ωB97M-V": 29.8, "PBE0-D3(BJ)": 31.1, "r²SCAN-D4": 26.6, "LC-ωPBE-D3(BJ)": 33.4, "CCSD(T)": 28.3, "ωB97M-V in C-PCM": 38.6}, {"member": "SiF₃–OGa(OH)₂(H₂O)", "ωB97M-V": 9.2, "PBE0-D3(BJ)": 10.5, "r²SCAN-D4": 5.5, "LC-ωPBE-D3(BJ)": 13.4, "CCSD(T)": 6.3, "ωB97M-V in C-PCM": 11.6}, {"member": "SiF₃–OTi(OH)₃", "ωB97M-V": 5.2, "PBE0-D3(BJ)": 6.8, "r²SCAN-D4": 0.1, "LC-ωPBE-D3(BJ)": 9.8, "CCSD(T)": 4.2, "ωB97M-V in C-PCM": 6.6}, {"member": "SiF₃–OZr(OH)₃", "ωB97M-V": 14.1, "PBE0-D3(BJ)": 15.0, "r²SCAN-D4": 8.6, "LC-ωPBE-D3(BJ)": 18.6, "CCSD(T)": 13.4, "ωB97M-V in C-PCM": 12.9}, {"member": "SiF₃–OHf(OH)₃", "ωB97M-V": 16.9, "PBE0-D3(BJ)": 17.5, "r²SCAN-D4": 11.5, "LC-ωPBE-D3(BJ)": 21.0, "CCSD(T)": 15.3, "ωB97M-V in C-PCM": 15.6}, {"member": "SiF₃–OSn(OH)₃", "ωB97M-V": -10.5, "PBE0-D3(BJ)": -10.0, "r²SCAN-D4": -16.0, "LC-ωPBE-D3(BJ)": -6.0, "CCSD(T)": -12.8, "ωB97M-V in C-PCM": -9.4}], "agreement": {"margin": 4.0, "all methods": {"on_each_member's_sign": {"agree": 6, "disagree": 0, "too_close_to_tell": 1}, "on_each_pair's_order": {"agree": 15, "disagree": 0, "too_close_to_tell": 6}}, "PBE0-D3(BJ) against ωB97M-V": {"on_each_member's_sign": {"agree": 7, "disagree": 0}, "on_each_pair's_order": {"agree": 17, "disagree": 0, "too_close_to_tell": 4}, "mean_difference": 1.16, "mean_absolute_difference_as_percent_of_the_mean_size": 8.0, "mean_absolute_difference_in_changes_between_members_as_percent_of_their_mean_size": 4.4}, "r²SCAN-D4 against ωB97M-V": {"on_each_member's_sign": {"agree": 6, "disagree": 0, "too_close_to_tell": 1}, "on_each_pair's_order": {"agree": 16, "disagree": 0, "too_close_to_tell": 5}, "mean_difference": -4.47, "mean_absolute_difference_as_percent_of_the_mean_size": 31.0, "mean_absolute_difference_in_changes_between_members_as_percent_of_their_mean_size": 9.4}, "LC-ωPBE-D3(BJ) against ωB97M-V": {"on_each_member's_sign": {"agree": 7, "disagree": 0}, "on_each_pair's_order": {"agree": 17, "disagree": 0, "too_close_to_tell": 4}, "mean_difference": 4.27, "mean_absolute_difference_as_percent_of_the_mean_size": 29.6, "mean_absolute_difference_in_changes_between_members_as_percent_of_their_mean_size": 2.7}, "CCSD(T) against ωB97M-V": {"on_each_member's_sign": {"agree": 7, "disagree": 0}, "on_each_pair's_order": {"agree": 17, "disagree": 0, "too_close_to_tell": 4}, "mean_difference": -1.56, "mean_absolute_difference_as_percent_of_the_mean_size": 10.8, "mean_absolute_difference_in_changes_between_members_as_percent_of_their_mean_size": 6.6}, "ωB97M-V in C-PCM against ωB97M-V": {"on_each_member's_sign": {"agree": 7, "disagree": 0}, "on_each_pair's_order": {"agree": 15, "disagree": 0, "too_close_to_tell": 6}, "mean_difference": 2.11, "mean_absolute_difference_as_percent_of_the_mean_size": 19.6, "mean_absolute_difference_in_changes_between_members_as_percent_of_their_mean_size": 27.4}}}]}